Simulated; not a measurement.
{"series": "dissociative adsorption, as the face changes (reaction: GaCl₃(g) → GaCl₂* + Cl*; crystal: AlAs; cover of the other sites: none)", "what_changes": "the face", "about": "These values are gathered from the members' own records, and the series may have further members that aren't given here. A pair of members is compared in the methods that have both. The methods disagree on it if two put it in opposite orders, each by more than any stated margin, and it's otherwise too close to tell if one is within that margin. Signs are counted likewise. A percentage is null where the mean size is within the margin. Agreement between methods doesn't show that they're right.", "quantities": [{"quantity": "the barrier from the lowest earlier minimum on the surface to the saddle, in eV", "methods_and_checks": ["Plane-wave PAW DFT on slabs in VASP 6.6.1, with no zero-point terms. A learned potential proposed the structures, r²SCAN+rVV10 converged them, and any other method is a single point on those. This sort of step missed our check against measurements. Against 3 measured activation energies of hydrides' and HCl's sticking on Si(001) and Ge(001), with zero-point terms added and the lowest of our mechanisms for each, r²SCAN+rVV10 was off by 0.33 eV on average (98% of their mean size), and too low in each. On the same structures the error was 0.26 eV (77%) in HSE06-D3(BJ), 0.21 eV (62%) in rev-vdW-DF2, 0.19 eV (57%) in RPBE. An apparent activation energy of sticking is only a rough measure of the saddle's energy from the gas. These checks, and any counts of repeated searches, are from calculations in our DFT code, another code. On our DFT code's structures for 81 cases, VASP's barriers and energies differed from that code's by a mean 0.016 eV in r²SCAN+rVV10 (1.4% of their mean size), by 0.009 eV or less in HSE06-D3(BJ) and RPBE (under 1%), and by 0.031 eV in rev-vdW-DF2 (3%). In the 38 quickest of 64 cases that were repeated whole, r²SCAN+rVV10's values differed by a median 0.013 eV (1%). But three of those searches ended with another path or site, and had values up to fourfold, or 1.5 eV, apart. RPBE has no dispersion term, so can put a state that dispersion binds, as it does a large adsorbed molecule, far too high. The methods' agreement is therefore also counted without it."], "members": [{"member": "(001)-c(4×4)β, at the two atoms of one dimer (bare As and bare As)", "r²SCAN+rVV10": 1.63, "HSE06-D3(BJ)": 1.61, "rev-vdW-DF2": 1.48, "RPBE": 1.62}, {"member": "(110), at two bonded surface atoms (bare Al and bare As)", "note": "Its own record lists a doubt. Its saddle is very loose, or another motion's.", "r²SCAN+rVV10": 0.72, "HSE06-D3(BJ)": 0.69, "rev-vdW-DF2": 0.63, "RPBE": 0.43}], "agreement": {"margin": 0.03, "all methods but RPBE": {"on_each_member's_sign": {"agree": 2, "disagree": 0}, "on_each_pair's_order": {"agree": 1, "disagree": 0}}, "all methods": {"on_each_member's_sign": {"agree": 2, "disagree": 0}, "on_each_pair's_order": {"agree": 1, "disagree": 0}}, "HSE06-D3(BJ) against r²SCAN+rVV10": {"on_each_member's_sign": {"agree": 2, "disagree": 0}, "on_each_pair's_order": {"agree": 1, "disagree": 0}, "mean_difference": -0.025, "mean_absolute_difference_as_percent_of_the_mean_size": 2.1, "mean_absolute_difference_in_changes_between_members_as_percent_of_their_mean_size": 1.1}, "rev-vdW-DF2 against r²SCAN+rVV10": {"on_each_member's_sign": {"agree": 2, "disagree": 0}, "on_each_pair's_order": {"agree": 1, "disagree": 0}, "mean_difference": -0.12, "mean_absolute_difference_as_percent_of_the_mean_size": 10.2, "mean_absolute_difference_in_changes_between_members_as_percent_of_their_mean_size": 6.6}, "RPBE against r²SCAN+rVV10": {"on_each_member's_sign": {"agree": 2, "disagree": 0}, "on_each_pair's_order": {"agree": 1, "disagree": 0}, "mean_difference": -0.15, "mean_absolute_difference_as_percent_of_the_mean_size": 12.8, "mean_absolute_difference_in_changes_between_members_as_percent_of_their_mean_size": 30.8}}}, {"quantity": "the largest rise on the whole way from the reactants to the products, any desorption included, in eV", "methods_and_checks": ["Plane-wave PAW DFT on slabs in VASP 6.6.1, with no zero-point terms. A learned potential proposed the structures, r²SCAN+rVV10 converged them, and any other method is a single point on those. This sort of step missed our check against measurements. Against 3 measured activation energies of hydrides' and HCl's sticking on Si(001) and Ge(001), with zero-point terms added and the lowest of our mechanisms for each, r²SCAN+rVV10 was off by 0.33 eV on average (98% of their mean size), and too low in each. On the same structures the error was 0.26 eV (77%) in HSE06-D3(BJ), 0.21 eV (62%) in rev-vdW-DF2, 0.19 eV (57%) in RPBE. An apparent activation energy of sticking is only a rough measure of the saddle's energy from the gas. These checks, and any counts of repeated searches, are from calculations in our DFT code, another code. On our DFT code's structures for 81 cases, VASP's barriers and energies differed from that code's by a mean 0.016 eV in r²SCAN+rVV10 (1.4% of their mean size), by 0.009 eV or less in HSE06-D3(BJ) and RPBE (under 1%), and by 0.031 eV in rev-vdW-DF2 (3%). In the 38 quickest of 64 cases that were repeated whole, r²SCAN+rVV10's values differed by a median 0.013 eV (1%). But three of those searches ended with another path or site, and had values up to fourfold, or 1.5 eV, apart. RPBE has no dispersion term, so can put a state that dispersion binds, as it does a large adsorbed molecule, far too high. The methods' agreement is therefore also counted without it."], "members": [{"member": "(001)-c(4×4)β, at the two atoms of one dimer (bare As and bare As)", "r²SCAN+rVV10": 1.63, "HSE06-D3(BJ)": 1.61, "rev-vdW-DF2": 1.48, "RPBE": 1.62}, {"member": "(110), at two bonded surface atoms (bare Al and bare As)", "note": "Its own record lists a doubt. Its saddle is very loose, or another motion's.", "r²SCAN+rVV10": 0.72, "HSE06-D3(BJ)": 0.69, "rev-vdW-DF2": 0.63, "RPBE": 0.43}], "agreement": {"margin": 0.03, "all methods but RPBE": {"on_each_member's_sign": {"agree": 2, "disagree": 0}, "on_each_pair's_order": {"agree": 1, "disagree": 0}}, "all methods": {"on_each_member's_sign": {"agree": 2, "disagree": 0}, "on_each_pair's_order": {"agree": 1, "disagree": 0}}, "HSE06-D3(BJ) against r²SCAN+rVV10": {"on_each_member's_sign": {"agree": 2, "disagree": 0}, "on_each_pair's_order": {"agree": 1, "disagree": 0}, "mean_difference": -0.025, "mean_absolute_difference_as_percent_of_the_mean_size": 2.1, "mean_absolute_difference_in_changes_between_members_as_percent_of_their_mean_size": 1.1}, "rev-vdW-DF2 against r²SCAN+rVV10": {"on_each_member's_sign": {"agree": 2, "disagree": 0}, "on_each_pair's_order": {"agree": 1, "disagree": 0}, "mean_difference": -0.12, "mean_absolute_difference_as_percent_of_the_mean_size": 10.2, "mean_absolute_difference_in_changes_between_members_as_percent_of_their_mean_size": 6.6}, "RPBE against r²SCAN+rVV10": {"on_each_member's_sign": {"agree": 2, "disagree": 0}, "on_each_pair's_order": {"agree": 1, "disagree": 0}, "mean_difference": -0.15, "mean_absolute_difference_as_percent_of_the_mean_size": 12.8, "mean_absolute_difference_in_changes_between_members_as_percent_of_their_mean_size": 30.8}}}, {"quantity": "the saddle's energy from the gas, in eV", "methods_and_checks": ["Plane-wave PAW DFT on slabs in VASP 6.6.1, with no zero-point terms. A learned potential proposed the structures, r²SCAN+rVV10 converged them, and any other method is a single point on those. This sort of step missed our check against measurements. Against 3 measured activation energies of hydrides' and HCl's sticking on Si(001) and Ge(001), with zero-point terms added and the lowest of our mechanisms for each, r²SCAN+rVV10 was off by 0.33 eV on average (98% of their mean size), and too low in each. On the same structures the error was 0.26 eV (77%) in HSE06-D3(BJ), 0.21 eV (62%) in rev-vdW-DF2, 0.19 eV (57%) in RPBE. An apparent activation energy of sticking is only a rough measure of the saddle's energy from the gas. These checks, and any counts of repeated searches, are from calculations in our DFT code, another code. On our DFT code's structures for 81 cases, VASP's barriers and energies differed from that code's by a mean 0.016 eV in r²SCAN+rVV10 (1.4% of their mean size), by 0.009 eV or less in HSE06-D3(BJ) and RPBE (under 1%), and by 0.031 eV in rev-vdW-DF2 (3%). In the 38 quickest of 64 cases that were repeated whole, r²SCAN+rVV10's values differed by a median 0.013 eV (1%). But three of those searches ended with another path or site, and had values up to fourfold, or 1.5 eV, apart. RPBE has no dispersion term, so can put a state that dispersion binds, as it does a large adsorbed molecule, far too high. The methods' agreement is therefore also counted without it."], "members": [{"member": "(001)-c(4×4)β, at the two atoms of one dimer (bare As and bare As)", "r²SCAN+rVV10": 0.67, "HSE06-D3(BJ)": 0.47, "rev-vdW-DF2": 0.63, "RPBE": 1.56}, {"member": "(110), at two bonded surface atoms (bare Al and bare As)", "note": "Its own record lists a doubt. Its saddle is very loose, or another motion's.", "r²SCAN+rVV10": -2.06, "HSE06-D3(BJ)": -2.24, "rev-vdW-DF2": -1.9, "RPBE": -1.01}], "agreement": {"margin": 0.03, "all methods but RPBE": {"on_each_member's_sign": {"agree": 2, "disagree": 0}, "on_each_pair's_order": {"agree": 1, "disagree": 0}}, "all methods": {"on_each_member's_sign": {"agree": 2, "disagree": 0}, "on_each_pair's_order": {"agree": 1, "disagree": 0}}, "HSE06-D3(BJ) against r²SCAN+rVV10": {"on_each_member's_sign": {"agree": 2, "disagree": 0}, "on_each_pair's_order": {"agree": 1, "disagree": 0}, "mean_difference": -0.19, "mean_absolute_difference_as_percent_of_the_mean_size": 13.9, "mean_absolute_difference_in_changes_between_members_as_percent_of_their_mean_size": 0.7}, "rev-vdW-DF2 against r²SCAN+rVV10": {"on_each_member's_sign": {"agree": 2, "disagree": 0}, "on_each_pair's_order": {"agree": 1, "disagree": 0}, "mean_difference": 0.06, "mean_absolute_difference_as_percent_of_the_mean_size": 7.3, "mean_absolute_difference_in_changes_between_members_as_percent_of_their_mean_size": 7.3}, "RPBE against r²SCAN+rVV10": {"on_each_member's_sign": {"agree": 2, "disagree": 0}, "on_each_pair's_order": {"agree": 1, "disagree": 0}, "mean_difference": 0.97, "mean_absolute_difference_as_percent_of_the_mean_size": 71.1, "mean_absolute_difference_in_changes_between_members_as_percent_of_their_mean_size": 5.9}}}, {"quantity": "the adsorption energy, in eV", "methods_and_checks": ["Plane-wave PAW DFT on slabs in VASP 6.6.1, with no zero-point terms. A learned potential proposed the structures, r²SCAN+rVV10 converged them, and any other method is a single point on those. This sort of step missed our check against measurements. Against 3 measured activation energies of hydrides' and HCl's sticking on Si(001) and Ge(001), with zero-point terms added and the lowest of our mechanisms for each, r²SCAN+rVV10 was off by 0.33 eV on average (98% of their mean size), and too low in each. On the same structures the error was 0.26 eV (77%) in HSE06-D3(BJ), 0.21 eV (62%) in rev-vdW-DF2, 0.19 eV (57%) in RPBE. An apparent activation energy of sticking is only a rough measure of the saddle's energy from the gas. These checks, and any counts of repeated searches, are from calculations in our DFT code, another code. On our DFT code's structures for 81 cases, VASP's barriers and energies differed from that code's by a mean 0.016 eV in r²SCAN+rVV10 (1.4% of their mean size), by 0.009 eV or less in HSE06-D3(BJ) and RPBE (under 1%), and by 0.031 eV in rev-vdW-DF2 (3%). In the 38 quickest of 64 cases that were repeated whole, r²SCAN+rVV10's values differed by a median 0.013 eV (1%). But three of those searches ended with another path or site, and had values up to fourfold, or 1.5 eV, apart. RPBE has no dispersion term, so can put a state that dispersion binds, as it does a large adsorbed molecule, far too high. The methods' agreement is therefore also counted without it."], "members": [{"member": "(001)-c(4×4)β, at the two atoms of one dimer (bare As and bare As)", "r²SCAN+rVV10": -0.96, "HSE06-D3(BJ)": -1.14, "rev-vdW-DF2": -0.85, "RPBE": -0.06}, {"member": "(110), at two bonded surface atoms (bare Al and bare As)", "note": "Its own record lists a doubt.", "r²SCAN+rVV10": -2.78, "HSE06-D3(BJ)": -2.94, "rev-vdW-DF2": -2.53, "RPBE": -1.43}], "agreement": {"margin": 0.03, "all methods but RPBE": {"on_each_member's_sign": {"agree": 2, "disagree": 0}, "on_each_pair's_order": {"agree": 1, "disagree": 0}}, "all methods": {"on_each_member's_sign": {"agree": 2, "disagree": 0}, "on_each_pair's_order": {"agree": 1, "disagree": 0}}, "HSE06-D3(BJ) against r²SCAN+rVV10": {"on_each_member's_sign": {"agree": 2, "disagree": 0}, "on_each_pair's_order": {"agree": 1, "disagree": 0}, "mean_difference": -0.17, "mean_absolute_difference_as_percent_of_the_mean_size": 9.1, "mean_absolute_difference_in_changes_between_members_as_percent_of_their_mean_size": 1.1}, "rev-vdW-DF2 against r²SCAN+rVV10": {"on_each_member's_sign": {"agree": 2, "disagree": 0}, "on_each_pair's_order": {"agree": 1, "disagree": 0}, "mean_difference": 0.18, "mean_absolute_difference_as_percent_of_the_mean_size": 9.6, "mean_absolute_difference_in_changes_between_members_as_percent_of_their_mean_size": 7.7}, "RPBE against r²SCAN+rVV10": {"on_each_member's_sign": {"agree": 2, "disagree": 0}, "on_each_pair's_order": {"agree": 1, "disagree": 0}, "mean_difference": 1.12, "mean_absolute_difference_as_percent_of_the_mean_size": 60.2, "mean_absolute_difference_in_changes_between_members_as_percent_of_their_mean_size": 24.7}}}, {"quantity": "the reaction energy, in eV", "methods_and_checks": ["Plane-wave PAW DFT on slabs in VASP 6.6.1, with no zero-point terms. A learned potential proposed the structures, r²SCAN+rVV10 converged them, and any other method is a single point on those. This sort of step missed our check against measurements. Against 3 measured activation energies of hydrides' and HCl's sticking on Si(001) and Ge(001), with zero-point terms added and the lowest of our mechanisms for each, r²SCAN+rVV10 was off by 0.33 eV on average (98% of their mean size), and too low in each. On the same structures the error was 0.26 eV (77%) in HSE06-D3(BJ), 0.21 eV (62%) in rev-vdW-DF2, 0.19 eV (57%) in RPBE. An apparent activation energy of sticking is only a rough measure of the saddle's energy from the gas. These checks, and any counts of repeated searches, are from calculations in our DFT code, another code. On our DFT code's structures for 81 cases, VASP's barriers and energies differed from that code's by a mean 0.016 eV in r²SCAN+rVV10 (1.4% of their mean size), by 0.009 eV or less in HSE06-D3(BJ) and RPBE (under 1%), and by 0.031 eV in rev-vdW-DF2 (3%). In the 38 quickest of 64 cases that were repeated whole, r²SCAN+rVV10's values differed by a median 0.013 eV (1%). But three of those searches ended with another path or site, and had values up to fourfold, or 1.5 eV, apart. RPBE has no dispersion term, so can put a state that dispersion binds, as it does a large adsorbed molecule, far too high. The methods' agreement is therefore also counted without it."], "members": [{"member": "(001)-c(4×4)β, at the two atoms of one dimer (bare As and bare As)", "r²SCAN+rVV10": -0.68, "HSE06-D3(BJ)": -0.95, "rev-vdW-DF2": -0.63, "RPBE": 0.39}, {"member": "(110), at two bonded surface atoms (bare Al and bare As)", "note": "Its own record lists a doubt.", "r²SCAN+rVV10": -2.54, "HSE06-D3(BJ)": -2.77, "rev-vdW-DF2": -2.36, "RPBE": -1.17}], "agreement": {"margin": 0.03, "all methods but RPBE": {"on_each_member's_sign": {"agree": 2, "disagree": 0}, "on_each_pair's_order": {"agree": 1, "disagree": 0}}, "all methods": {"on_each_member's_sign": {"agree": 1, "disagree": 1}, "on_each_pair's_order": {"agree": 1, "disagree": 0}}, "HSE06-D3(BJ) against r²SCAN+rVV10": {"on_each_member's_sign": {"agree": 2, "disagree": 0}, "on_each_pair's_order": {"agree": 1, "disagree": 0}, "mean_difference": -0.25, "mean_absolute_difference_as_percent_of_the_mean_size": 15.5, "mean_absolute_difference_in_changes_between_members_as_percent_of_their_mean_size": 2.2}, "rev-vdW-DF2 against r²SCAN+rVV10": {"on_each_member's_sign": {"agree": 2, "disagree": 0}, "on_each_pair's_order": {"agree": 1, "disagree": 0}, "mean_difference": 0.115, "mean_absolute_difference_as_percent_of_the_mean_size": 7.1, "mean_absolute_difference_in_changes_between_members_as_percent_of_their_mean_size": 7.0}, "RPBE against r²SCAN+rVV10": {"on_each_member's_sign": {"agree": 1, "disagree": 1}, "on_each_pair's_order": {"agree": 1, "disagree": 0}, "mean_difference": 1.22, "mean_absolute_difference_as_percent_of_the_mean_size": 75.8, "mean_absolute_difference_in_changes_between_members_as_percent_of_their_mean_size": 16.1}}}]}